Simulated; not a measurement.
{"formula": "SiSeS", "space_group": "Cmmm", "property": "point defect", "of": {"defect": "Al on Si's site"}, "method": {"name": "HSE06 supercell at one k-point, with the atoms held where r²SCAN+rVV10 left them after a search in PBEsol, and corrected for its size", "program": "VASP 6.6.1, with our DFT code for the band gap and the permittivities, and pydefect 0.10.1 for the correction", "known_error": "Only two deep acceptors' levels were checked, which were 0.06 and 0.13 eV deeper than measured; it binds localised holes less deeply than our study in r²SCAN, by up to 2 eV in the widest gaps."}, "notes": ["Charges from +1 to −1 were calculated, in a supercell of 48 atoms whose images lie 11.0 Å apart. There, at one mean-value k-point, away from Γ, VASP relaxed eight defect structures with PBEsol, and then, with r²SCAN+rVV10, the best at each charge that the defect held. A relaxation stops, often at its first step in the second functional, once it is predicted to gain under 4 meV more in the first or 8 meV in the second, and that gain is counted. One that runs out of steps may have up to 50 meV left. The size correction (after Kumagai and Oba) uses a static permittivity of 3.8 to 8.2 by axis.", "Only the nearest neighbours are listed, so longer bonds may be left out.", "The remaining notes are on the crystal's structure and ground state.", "The gap in r²SCAN+rVV10 is typically 20 to 30% too narrow, by our tests."], "caution": "Some of these results are doubtful; see the notes after them.", "values": {"host_band_gap_eV": 3.04, "stable_charges": [0, -1], "further_charges_may_be_stable": true, "transition_levels": [{"charges": "0/-1", "above_valence_band_eV": 0.73, "below_conduction_band_eV": 2.31}]}, "structure": {"cell": {"a": 9.968, "b": 8.499, "c": 3.508}, "sites": [["Si", "4g", 0.139, 0, 0], ["Se", "4h", 0.2869, 0, 0.5], ["S", "4i", 0, 0.1907, 0]], "relaxed_in": "r²SCAN+rVV10", "starting_structure": "a calculated one from the Alexandria database"}, "ground_state": {"method": "r²SCAN+rVV10", "program": "our DFT code", "energy_above_hull_meV_per_atom": 16, "magnetic_order": "none"}, "notes_on_the_results": {"notes": ["VASP then ran HSE06 on three of the defect's structures and on the perfect cell, with the atoms held. Those are the states that were stable in r²SCAN or might become so, and the hybrid hasn't tested any other charge. The valence-band top is the perfect cell's highest level, moved by r²SCAN's step from its k-point to the true top, and the gap of 3.0 eV is HSE06's by our DFT code.", "As the Fermi level rises through the gap, the defect's charge goes from 0 to −1. (0/−1) lies 0.73 eV above the valence-band top and 2.31 eV below the conduction-band bottom. No positive state was found to be stable in the gap (but no starting structure put a second hole into the first one's distortion).", "Counting from the valence-band top, the study from r²SCAN+rVV10's energies, in the same gap, has (0/−1) at 1.09 eV. That study's energy at a charge of 0 isn't plain r²SCAN's, whose self-interaction tends to spread a carrier. The trapped hole's energy is taken from its orbital, as calculated in the same structure without that carrier.", "At a charge of −1, it has 2 S at 2.25 Å and 2 Se at 2.39 Å, where Si had 2 S at 2.13 Å and 2 Se at 2.29 Å. At a charge of 0, with one unpaired electron and 41% of the atoms' spin on one S, it has 2 S at 2.25 to 2.31 Å and 2 Se at 2.36 Å, where Si had 2 S at 2.13 Å and 2 Se at 2.29 Å.", "With self-interaction taken out, the study in r²SCAN traps a hole 1.09 eV from the valence-band top, at a charge of 0. Methods can differ by half an eV or more on such a carrier, even on one structure.", "HSE06 often makes so wide a gap too narrow, by a few tenths of an eV or, in the widest, by over 2 eV, so levels may lie further from one edge or both than is given, and one just inside the true gap may be missed."]}, "run_times": {"this_property": ["Our DFT code, r²SCAN single point, 2 runs (6 atoms): 6 s (64 k-points) and 10 s (288 k-points) on 4 vCPUs (AMD EPYC).", "Our DFT code, r²SCAN single point with band energies, 2 runs (6 atoms, 64 k-points): 6 s (bands at 11 k-points) and 10 s (bands at 95 k-points) on 4 vCPUs (AMD EPYC).", "Our DFT code, HSE06 single point with band energies (6 atoms, 64 k-points, bands at 2 k-points): 22 s on 16 vCPUs (Intel Xeon).", "Our DFT code, r²SCAN single point with band energies (6 atoms, 128 k-points, bands at 4 k-points): 6 s on 4 vCPUs (Intel Xeon).", "Our DFT code, r²SCAN DFPT Γ-point phonons, permittivity and Born charges with their ground state (6 atoms, 96 k-points, 324-point k-mesh for the density and further k-points of its own for the field's response): 41 s on 16 vCPUs (Intel Xeon).", "pydefect, finite-size charge corrections, 18 runs: 2 to 3 s each on 4 vCPUs (AMD EPYC), summing to 43 s.", "Its runs, timed or not, include those on the perfect crystal, and the semilocal search for the defect's structures."]}}